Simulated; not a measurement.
{"step": "ZrI4* + AlI3* → AlI4* + ZrI3*", "face": "D0₂₃-ZrAl₃(110)", "about": "Part of a network of reactions for the thermal atomic layer deposition of ZrAl3 on itself. The slab was cut from the crystal at rev-vdW-DF2's lattice (a = 4.007, c = 17.296 Å), and is 8.6 Å thick, with its lowest 57% of atoms held and Al outermost. In rev-vdW-DF2 it had the lowest surface energy of 26 endings of 5 low-index faces that aren't polar, each in its smallest cell, at chemical potentials midway between those of the film's equilibria with its two neighbouring solids. In rev-vdW-DF2's tests of this slab with Cl, CO and an adatom, a finer k-mesh than the energies' moved an energy of adsorption by up to 0.03 eV (1.9%), a wider cell (where the site was the same) by 0.01 eV (0.7%), and more held layers by 0.05 eV (3.6%), where the percentages are of those energies' mean size. The film is taken to be this form of the crystal, though it may grow in another, or be amorphous.", "method": "Plane-wave PAW DFT in our DFT code. rev-vdW-DF2 made the structures and vibrations, from starts that learned potentials proposed, and r²SCAN+rVV10, optB88-vdW and RPBE are single points on those structures. optB88-vdW is close kin to rev-vdW-DF2, so their agreement shows little, and RPBE has no dispersion, so it binds large fragments too weakly. A star marks what is adsorbed. Each fragment is alone in its cell on a clean face, where a film that grows is crowded and rough. Energies are electronic, with no zero-point energy unless they say so. The slab is Al66Zr18, with its lowest 48 atoms held, in a cell of 1.47 nm² by 27.5 Å, with a dipole correction. Its k-mesh is 2×2 shifted for structures and 3×3 shifted for energies, which are extrapolated from a Gaussian smearing of 0.2 eV. Each energy had a search for lower electronic states. rev-vdW-DF2's also tested for a magnet, and the other methods have spin only where it found one. Wavenumbers are with the slab held still, so by the reduced mass the stretch of a bond to one of its atoms is too low, by up to about half where that atom is much the lighter. Reactants and products are each at their lowest found, and apart, from runs that aren't among those timed here. For a metal complex that any cycle doses, a whole silane, H2, O2, O3 and N2O, that is only among the forms in which it lands from the gas. Atoms count as bonded within 1.22 times the sum of their covalent radii plus 0.1 Å, and hollows of different stacking aren't told apart.", "search": "The learned potential PET-MAD began 36 scans and 80 guesses with the bonds half made, and refined the lowest, which it also tried at 24 other places. Another learned potential climbed from 32 copies of the lowest tops. DFT tried 3 of the lowest paths, and a lower one may exist. Moves between sites and conformers are taken to be faster than the step. One calculator jumped between all these structures, which is the likely cause of any warning on its trajectory's energy.", "known_errors": ["Against 15 barriers of small molecules on Ru, Rh, Ir and NiAl, derived from measurements (three are those of functionals that match molecular beams, one of them RPBE), the mean absolute error was 0.41 eV (46% of the mean size) in rev-vdW-DF2, 0.50 (55%) in r²SCAN+rVV10, 0.35 (39%) in optB88-vdW and 0.16 (18%) in RPBE. On average rev-vdW-DF2 put the 7 from the gas 0.56 eV (77%) too low, the 5 splittings on the surface 0.29 eV (31%) too low and the 3 recombinations 0.28 eV (22%) too high. In rev-vdW-DF2, 29 differences between them of over 0.2 eV (0.87 on average) were 58% off, and 86% had the right sign. So rev-vdW-DF2 missed our pass mark (0.2 eV and 25%, with differences under 50% off and 85% right in sign). RPBE met it. Trends between faces are barely tested. No measured case had a halogen, a precursor or a large ligand, or was on Mo or a silicide.", "In all 26 whole reactions that were checked against tabulated enthalpies (of metal halides, carbonyls and RuO₄), all four methods put the way from the gaseous precursor to the film too far uphill, by a mean 1.6 to 1.9 eV a molecule (47% to 57% of the mean size). Their spread doesn't show this error, and how it's shared among the steps is unknown.", "A random 162 steps were searched again on PET-MAD alone, about three times as hard and from another seed. In rev-vdW-DF2 its top was over 0.1 eV lower (about 14% of a typical barrier) in 24, and that much higher in 11. Only 10 of the lower ones were converged saddles that lead to the products, and those were at most 0.5 eV lower.", "As a test of the program alone, VASP made r²SCAN+rVV10 single points on the same structures for 1099 steps of smaller fragments without spin. Its barriers differed from our DFT code's by a mean 0.004 eV (0.6% of their mean size), and by at most 0.03."], "outcome": "On the lowest proposed path DFT couldn't converge this step's saddle, so the barrier is only an estimate, which may be too high or too low. The top is no stationary point: DFT relaxed it with its reacting coordinates held where PET-MAD's path was highest, and with springs on any other bond within the adsorbate that was about to part. Its distances from the slab were held too, as a first relaxation slid away from that point or was otherwise unsound. ", "reaction_energy_eV": {"rev-vdW-DF2": 1.42, "r²SCAN+rVV10": 1.44, "optB88-vdW": 1.27, "RPBE": 1.0, "range": "0.44 eV, 34% of their mean size (0.17 eV without RPBE)", "signs": "agree"}, "in_rev-vdW-DF2": {"apart": {"ZrI4*": "Zr to 4 Al and 1 Zr; I to 1 Al (×4)", "AlI3*": "Al to 4 Al and 1 Zr; I to 1 Al (×3)", "AlI4*": "I to 1 Al (×3)", "ZrI3*": "Zr to 5 Al; I to 1 Al (×3)"}, "at_the_top": {"bonds_to_the_slab_Å": {"Zr1–Al(s)": [2.73, 2.78, 2.96, 3.08, 3.16], "Zr1–Zr(s)": [3.69], "I2–Al(s)": [3.1, 3.12], "I3–Al(s)": [2.72], "I4–Al(s)": [2.85], "I5–Al(s)": [2.74], "Al6–Zr(s)": [2.88], "Al6–Al(s)": [2.89, 3.06, 3.08], "I7–Al(s)": [2.76, 3.17], "I8–Al(s)": [2.72], "I9–Al(s)": [2.7, 2.92]}, "own_bonds_Å": {"Zr1–I2": 2.92, "Zr1–I3": 2.98, "Zr1–I5": 2.92, "I4–Al6": 2.6, "Al6–I7": 3.12, "Al6–I8": 2.95, "Al6–I9": 3.13}, "bader_charge_e": -2.52, "bader_charges_e": {"Zr1": 1.2, "I2": -0.57, "I3": -0.65, "I4": -0.72, "I5": -0.64, "Al6": 0.89, "I7": -0.65, "I8": -0.69, "I9": -0.69}, "work_function_eV": {"clean": 4.21, "with_it": 4.56}, "d_band_centre_of_the_bonded_atoms_when_clean_eV": 1.24, "largest_move_of_a_slab_atom_Å": 0.27, "wavenumbers_cm-1": "40i 9 17 22 25 28 31 42 49 60 61 62 71 72 76 77 89 92 96 100 103 131 139 168 178 189 291", "structure_Å": "Zr1 0.00 0.00 1.30; I2 0.65 2.66 2.32; I3 -2.68 0.17 2.58; I4 5.98 3.68 2.82; I5 0.37 -2.47 2.83; Al6 5.86 5.87 1.44; I7 6.01 8.87 2.30; I8 3.17 6.29 2.58; I9 8.84 6.22 2.34; Zr(s) 1.75 1.65 -1.49; Al(s) -0.23 -0.33 -1.40; Al(s) 0.34 -2.82 0.11; Al(s) 2.35 -0.82 0.05; Al(s) -0.93 2.27 -0.35; Al(s) -2.81 0.25 -0.13; Al(s) 1.12 4.25 -0.29; Al(s) 6.26 3.17 0.03; Zr(s) 5.76 5.71 -1.44; Al(s) 8.22 5.17 -0.07; Al(s) 5.16 8.32 -0.26; Al(s) 7.16 10.30 -0.29; Al(s) 3.10 6.25 -0.14; Al(s) 10.20 7.32 0.01"}}, "notes": ["Another path has a saddle in rev-vdW-DF2, at +0.65 eV from this top.", "Past the top further bonds part, to give AlI3* + ZrI3* + I*, so the path doesn't end at the equation's products, and any backward rate follows only from detailed balance. ", "In rev-vdW-DF2, r²SCAN+rVV10, optB88-vdW the top lies below the reactants or the products, so the barrier is only the rise to the higher of those."], "run_times": ["a search for a fragment's poses with the learned potential PET-MAD (89 atoms): 1,055 s on 16 vCPUs (Intel Xeon).", "a search for a step's saddles with the learned potential PET-MAD (93 atoms): 2,835 s on 16 vCPUs (AMD EPYC).", "rev-vdW-DF2 search for a saddle and its ends in our DFT code, with the learned potential PET-MAD choosing the steps, 3 runs (93 atoms): 596 to 5,432 s each on 16 vCPUs (AMD EPYC, Intel Xeon).", "rev-vdW-DF2 relaxation of a slab in our DFT code (84 atoms): 34 s on 16 vCPUs (Intel Xeon).", "rev-vdW-DF2 single point on a slab in our DFT code, with a search for lower electronic states, 3 runs (84 to 93 atoms): 20 to 376 s each on 16 vCPUs (AMD EPYC, Intel Xeon).", "r²SCAN+rVV10 single point on a slab in our DFT code, with a search for lower electronic states, 2 runs (84 to 93 atoms): 112 to 188 s each on 16 vCPUs (AMD EPYC).", "optB88-vdW single point on a slab in our DFT code, with a search for lower electronic states, 2 runs (84 to 93 atoms): 61 to 71 s each on 16 vCPUs (AMD EPYC, Intel Xeon).", "RPBE single point on a slab in our DFT code, with a search for lower electronic states, 2 runs (84 to 93 atoms): 30 to 52 s each on 16 vCPUs (AMD EPYC).", "searches for saddles and their ends with a learned potential, and not DFT (93 atoms): 39 s on one shared H100.", "rev-vdW-DF2 relaxation of a held top in our DFT code, with the learned potential PET-MAD choosing the steps (93 atoms): 196 s on 16 vCPUs (Intel Xeon).", "rev-vdW-DF2 force constants of an adsorbate by finite differences in our DFT code, 2 runs (93 atoms): 343 to 787 s each on 16 vCPUs (AMD EPYC, Intel Xeon)."]}